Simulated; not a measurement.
{"material": "amorphous SiO₂/largely crystalline HfO₂ with an oxide layer of 50% Ba and 50% Ca", "family": "dipole layers between amorphous silica and largely crystalline hafnia", "design": {"dopant": "Ca", "codopant": "Ba", "share": 50}, "added_cations_1e14_per_cm2": {"Ba": 3.63, "Ca": 3.63}, "method": "Learned potentials made this structure. NEP89 quenched the two films, and PET-MAD relaxed them, and then, with every mass set to 25 u, melted the middle of the stack at 5000 K, held it at 3200 K for 4.5 ps, cooled it to 1400 K in 9 ps and then to 100 K, and relaxed it. r²SCAN at 500 eV (PAW, Γ point, dipole correction) then relaxed it for up to 12 steps, towards 0.12 eV/Å. Atoms tagged 0 stayed where the potentials put them, and those tagged 2 moved as one body. The undoped stacks' and crystalline oxides' values were calculated beforehand in the DFT code, with the same PAW files. A threshold shift is the vacuum step of a blank, which is the same stack with a layer of HfO₂, less this stack's.", "check_against_measurements": "This method missed its check: for six elements, differences between mean shifts were 0.32 V off, where 0.25 was allowed and predicting no change gives 0.44. That supports a large change's direction, and not its size. The other quantities are unchecked. No measured shift was compared for Ba. No measured shift was compared for Ca.", "limits": "There is no silicon channel, gate metal or fixed charge, and the layer was put at the interface by hand. The potentials have no explicit long-range electrostatics. PET-MAD's energies favour large dipoles more than r²SCAN's do, so it probably exaggerates differences between layers. The slab's free faces can set its gap. The melt's height is fixed by an assumed volume for each oxide, which the added thickness mostly repeats.", "note": "This is one small glass. Its step scatters from glass to glass by 0.6 to 1.2 V, depending on the layer, so only the mean of many is a prediction. A state's shares are as the DFT code divides it among the atoms, and another division would give other shares.", "zero_of_the_shifts": "The blank only adds HfO₂ to HfO₂, which should shift nothing, yet its vacuum step lies 0.26 ± 0.05 V from that of the stack with no layer, for an unknown cause. So the zero of these shifts is unsure by about that much, and those from the blank were mostly more negative than the measured ones.", "threshold_shift_of_all_cells_V": {"mean": -1.093, "standard_error": 0.077, "cells": 128, "mean_from_the_stack_with_no_layer": -0.828}, "r2SCAN": {"vacuum_step_hafnia_less_silica_eV": 0.453, "slab_gap_eV": 4.143, "highest_filled_state_shares": {"O": 0.9, "Si": 0.01, "Hf": 0.0, "Ba": 0.06, "Ca": 0.02}, "lowest_empty_state_shares": {"O": 0.67, "Si": 0.27, "Hf": 0.02, "Ba": 0.03, "Ca": 0.01}, "threshold_shift_V": -0.907, "largest_force_left_eV_per_angstrom": 0.077, "dopants": {"Ba": {"effective_coordination_number": 5.09, "oxygen_bond_angstrom": 2.727, "share_of_its_oxygens_on_Si": 0.71, "share_of_its_oxygens_on_Hf": 0.43}, "Ca": {"effective_coordination_number": 4.87, "oxygen_bond_angstrom": 2.316, "share_of_its_oxygens_on_Si": 0.53, "share_of_its_oxygens_on_Hf": 0.63}}, "Si_O_Si_bridges": 42, "oxygens_on_one_Si": 12, "O_O_bonds": 0}, "structure_from_the_learned_potentials": {"cell_angstrom": [10.5, 10.5, 29.0], "elements": "O O Si Si Si O O O Si O O Si O O Si O Si O Si Si O O O O O Si O Si O O O O Si O Si Si O O Si O O O O Si O O O O O O Si O O Si O O O O O O Si O Si O Si Si O O O Si Si O O O O O O O Hf O O Hf O Hf O Hf Hf O Hf O Hf Hf O O Hf O O O Hf O O O O O O Hf O O Hf O O Hf O O Hf O Hf O Hf O Hf Hf Hf O Hf O Hf O O O Hf O O O O O O O O O Hf O O Hf O Ba O O O Ba Ca Ca Ca O Ba Ba O O Ca O", "tags": "1110001110011001101110100001111000000010001001111010111100111110101110002211112111212211122112112221222112211121111121111221221112121211221111121111111111111111", "positions_angstrom": [[5.06, 8.955, 10.633], [9.233, 1.1, 10.649], [0.474, 8.085, 9.757], [5.177, 0.056, 6.747], [10.236, 8.836, 7.132], [8.065, 0.122, 8.446], [4.84, 6.598, 11.751], [0.833, 8.872, 13.357], [8.136, 10.04, 15.782], [1.141, 4.42, 7.526], [4.697, 5.555, 5.566], [0.019, 2.123, 11.012], [7.387, 8.818, 16.621], [2.021, 5.082, 5.161], [1.091, 3.98, 5.96], [2.552, 0.247, 12.515], [4.754, 8.21, 12.08], [6.965, 6.523, 6.709], [8.023, 0.181, 10.059], [4.619, 4.225, 9.202], [1.164, 6.682, 9.152], [5.476, 10.496, 8.31], [7.96, 6.952, 9.016], [4.266, 1.364, 6.348], [8.49, 2.088, 6.717], [3.159, 6.142, 5.692], [2.283, 10.496, 5.376], [5.194, 10.408, 9.908], [10.239, 3.661, 10.979], [1.41, 1.806, 10.17], [5.61, 4.526, 10.459], [9.384, 10.019, 6.337], [2.674, 8.983, 5.89], [4.204, 9.258, 6.467], [2.622, 1.268, 6.36], [8.585, 3.684, 6.373], [8.774, 4.814, 7.554], [2.877, 6.382, 7.279], [2.772, 1.576, 9.34], [6.706, 0.15, 6.14], [2.934, 7.616, 5.008], [1.292, 8.655, 6.721], [1.433, 8.992, 10.681], [8.154, 0.487, 6.868], [1.854, 2.555, 5.781], [8.012, 9.133, 10.626], [3.186, 5.054, 9.438], [6.879, 5.335, 15.557], [3.899, 2.77, 9.037], [9.471, 7.399, 6.94], [7.203, 4.365, 14.301], [7.084, 4.106, 5.782], [7.426, 6.56, 11.46], [1.975, 1.685, 13.129], [6.52, 0.684, 10.519], [3.139, 8.234, 12.479], [10.009, 3.853, 5.527], [5.543, 4.683, 7.93], [5.57, 8.729, 13.313], [9.854, 7.405, 10.787], [8.248, 7.549, 10.462], [6.323, 4.767, 12.972], [1.889, 9.28, 12.244], [2.164, 1.002, 7.92], [6.078, 5.582, 11.628], [2.068, 5.464, 8.342], [0.356, 1.648, 12.605], [3.726, 0.544, 10.129], [6.594, 2.929, 14.869], [8.352, 6.4, 7.572], [6.032, 5.204, 6.456], [10.206, 9.215, 8.713], [9.295, 3.342, 22.348], [1.789, 10.202, 21.729], [2.048, 1.658, 20.218], [7.733, 3.57, 17.722], [7.734, 0.005, 14.329], [2.945, 0.073, 18.097], [3.232, 8.602, 22.177], [5.165, 3.68, 19.01], [7.644, 4.402, 20.412], [10.149, 8.522, 17.634], [9.874, 8.686, 23.992], [5.827, 3.606, 21.029], [1.82, 1.607, 23.654], [3.001, 1.566, 21.991], [7.225, 9.995, 18.527], [4.894, 5.68, 20.881], [5.944, 3.581, 16.769], [4.049, 3.384, 22.143], [8.606, 1.423, 22.143], [0.474, 0.21, 20.018], [7.265, 6.589, 18.577], [6.73, 4.758, 22.888], [5.885, 0.067, 21.132], [0.598, 1.453, 18.325], [9.686, 7.036, 22.106], [7.132, 7.749, 23.919], [5.857, 6.622, 22.967], [4.722, 7.003, 18.455], [9.8, 10.177, 21.852], [1.424, 3.558, 21.854], [1.901, 8.654, 23.807], [6.685, 2.069, 21.939], [5.34, 9.367, 19.124], [0.546, 6.928, 23.567], [1.643, 6.818, 21.869], [0.543, 8.701, 19.488], [6.034, 7.451, 19.956], [2.325, 5.03, 20.164], [1.812, 5.033, 23.877], [3.738, 1.818, 18.6], [10.173, 3.821, 18.164], [4.876, 1.897, 16.949], [9.183, 1.976, 17.757], [4.441, 4.917, 16.761], [8.639, 5.246, 22.108], [10.16, 5.175, 20.327], [0.913, 3.358, 19.732], [1.074, 6.06, 14.36], [1.086, 6.758, 19.83], [2.943, 5.178, 22.168], [0.432, 3.39, 23.548], [2.962, 8.138, 20.233], [8.302, 8.545, 22.514], [9.816, 1.425, 23.835], [3.289, 8.562, 18.068], [2.233, 6.586, 18.168], [9.786, 1.843, 20.396], [7.299, 10.339, 22.511], [3.801, 5.224, 18.676], [9.836, 5.216, 23.888], [7.053, 1.065, 19.588], [5.316, 8.394, 21.73], [7.334, 6.843, 21.517], [4.079, 8.486, 16.243], [3.862, 6.769, 23.229], [4.227, 0.026, 22.415], [7.51, 8.986, 20.299], [1.438, 8.723, 16.869], [8.625, 5.128, 18.801], [9.327, 10.213, 18.53], [4.593, 1.562, 20.409], [0.608, 10.275, 23.441], [2.664, 3.013, 12.609], [9.412, 7.184, 13.833], [2.137, 1.563, 14.729], [9.985, 6.642, 18.17], [7.691, 0.763, 16.838], [1.617, 5.119, 11.912], [5.849, 7.069, 16.467], [2.339, 7.785, 14.863], [8.908, 1.975, 13.964], [9.92, 2.007, 15.971], [1.25, 4.073, 15.89], [5.074, 0.409, 14.607], [9.684, 9.51, 15.847], [8.755, 4.271, 13.942], [1.187, 0.46, 16.323], [2.517, 3.428, 18.281]]}, "structure_after_r2SCAN": {"cell_angstrom": [10.5, 10.5, 29.0], "elements": "O O Si Si Si O O O Si O O Si O O Si O Si O Si Si O O O O O Si O Si O O O O Si O Si Si O O Si O O O O Si O O O O O O Si O O Si O O O O O O Si O Si O Si Si O O O Si Si O O O O O O O Hf O O Hf O Hf O Hf Hf O Hf O Hf Hf O O Hf O O O Hf O O O O O O Hf O O Hf O O Hf O O Hf O Hf O Hf O Hf Hf Hf O Hf O Hf O O O Hf O O O O O O O O O Hf O O Hf O Ba O O O Ba Ca Ca Ca O Ba Ba O O Ca O", "tags": "1110001110011001101110100001111000000010001001111010111100111110101110002211112111212211122112112221222112211121111121111221221112121211221111121111111111111111", "positions_angstrom": [[5.02, 8.97, 10.627], [9.194, 1.116, 10.645], [0.451, 8.063, 9.749], [5.177, 0.056, 6.747], [10.236, 8.836, 7.132], [8.065, 0.122, 8.446], [4.76, 6.57, 11.56], [0.765, 8.819, 13.318], [7.927, 9.971, 15.592], [1.141, 4.42, 7.526], [4.697, 5.555, 5.566], [-0.01, 2.147, 10.97], [7.072, 8.799, 16.386], [2.021, 5.082, 5.161], [1.091, 3.98, 5.96], [2.488, 0.204, 12.478], [4.705, 8.146, 12.033], [6.965, 6.523, 6.709], [8.001, 0.184, 10.059], [4.612, 4.204, 9.187], [1.148, 6.665, 9.134], [5.476, 10.496, 8.31], [7.933, 6.974, 8.993], [4.266, 1.364, 6.348], [8.49, 2.088, 6.717], [3.159, 6.142, 5.692], [2.283, 10.496, 5.376], [5.173, 10.415, 9.908], [10.212, 3.682, 10.888], [1.37, 1.801, 10.126], [5.616, 4.46, 10.432], [9.384, 10.019, 6.337], [2.674, 8.983, 5.89], [4.204, 9.258, 6.467], [2.622, 1.268, 6.36], [8.585, 3.684, 6.373], [8.774, 4.814, 7.554], [2.877, 6.382, 7.279], [2.753, 1.586, 9.341], [6.706, 0.15, 6.14], [2.934, 7.616, 5.008], [1.292, 8.655, 6.721], [1.417, 8.961, 10.658], [8.154, 0.487, 6.868], [1.854, 2.555, 5.781], [7.992, 9.132, 10.61], [3.192, 5.047, 9.417], [6.799, 5.264, 15.512], [3.875, 2.766, 8.984], [9.471, 7.399, 6.94], [7.071, 4.31, 14.242], [7.084, 4.106, 5.782], [7.375, 6.544, 11.419], [1.941, 1.669, 13.054], [6.499, 0.692, 10.507], [3.098, 8.196, 12.454], [10.009, 3.853, 5.527], [5.543, 4.683, 7.93], [5.556, 8.527, 13.288], [9.818, 7.383, 10.758], [8.213, 7.546, 10.45], [6.173, 4.817, 12.959], [1.84, 9.233, 12.23], [2.164, 1.002, 7.92], [6.018, 5.569, 11.575], [2.068, 5.464, 8.342], [0.32, 1.67, 12.551], [3.719, 0.572, 10.133], [6.441, 2.872, 14.746], [8.352, 6.4, 7.572], [6.032, 5.204, 6.456], [10.206, 9.215, 8.713], [9.094, 3.255, 22.155], [1.589, 10.116, 21.536], [1.846, 1.574, 20.022], [7.545, 3.446, 17.577], [7.578, -0.018, 14.138], [2.757, -0.01, 17.908], [3.031, 8.516, 21.985], [4.967, 3.602, 18.82], [7.445, 4.315, 20.221], [9.972, 8.431, 17.472], [9.673, 8.599, 23.8], [5.638, 3.522, 20.859], [1.619, 1.521, 23.461], [2.8, 1.479, 21.798], [7.011, 9.897, 18.341], [4.699, 5.595, 20.696], [5.745, 3.488, 16.654], [3.848, 3.298, 21.951], [8.406, 1.336, 21.951], [0.277, 0.118, 19.835], [7.059, 6.497, 18.393], [6.53, 4.672, 22.696], [5.683, -0.025, 20.952], [0.407, 1.311, 18.113], [9.485, 6.949, 21.914], [6.932, 7.662, 23.726], [5.656, 6.536, 22.775], [4.519, 6.916, 18.256], [9.6, 10.091, 21.66], [1.224, 3.471, 21.662], [1.7, 8.567, 23.615], [6.487, 1.979, 21.746], [5.128, 9.276, 18.932], [0.346, 6.842, 23.375], [1.443, 6.731, 21.676], [0.411, 8.616, 19.283], [5.815, 7.355, 19.773], [2.12, 4.951, 19.97], [1.612, 4.946, 23.684], [3.529, 1.728, 18.428], [9.986, 3.722, 17.978], [4.69, 1.804, 16.793], [9.0, 1.876, 17.58], [4.25, 4.829, 16.568], [8.439, 5.159, 21.916], [9.95, 5.095, 20.135], [0.709, 3.27, 19.557], [0.94, 5.939, 14.201], [0.88, 6.649, 19.647], [2.743, 5.092, 21.976], [0.231, 3.304, 23.356], [2.797, 8.03, 20.046], [8.102, 8.459, 22.321], [9.615, 1.339, 23.643], [3.093, 8.487, 17.918], [2.027, 6.489, 17.965], [9.595, 1.767, 20.188], [7.099, 10.252, 22.319], [3.594, 5.144, 18.481], [9.636, 5.13, 23.696], [6.84, 0.975, 19.385], [5.116, 8.307, 21.538], [7.133, 6.76, 21.326], [3.892, 8.434, 16.085], [3.661, 6.682, 23.036], [4.027, -0.06, 22.223], [7.293, 8.899, 20.108], [1.247, 8.638, 16.685], [8.413, 5.031, 18.608], [9.114, 10.094, 18.366], [4.388, 1.474, 20.226], [0.407, 10.189, 23.249], [2.653, 2.954, 12.467], [9.272, 7.053, 13.775], [2.079, 1.57, 14.652], [9.776, 6.558, 17.98], [7.508, 0.689, 16.66], [1.631, 5.114, 11.864], [5.657, 6.997, 16.283], [2.185, 7.651, 14.799], [8.739, 1.918, 13.798], [9.749, 1.897, 15.785], [1.076, 3.959, 15.769], [4.906, 0.242, 14.608], [9.447, 9.363, 15.679], [8.608, 4.212, 13.822], [0.995, 0.357, 16.106], [2.316, 3.339, 18.101]]}, "run_times": ["melt and quench of 2 cells with the learned potential PET-MAD, 64 runs (160 atoms): 1,966 to 6,242 s each on 4 vCPUs (AMD EPYC, Intel Xeon).", "r²SCAN relaxation, 128 runs (160 atoms): 118 to 1,112 s each on 16 vCPUs (AMD EPYC, Intel Xeon).", "HSE06 single point, 4 runs (160 atoms): 519 to 1,405 s each on 16 vCPUs (AMD EPYC, Intel Xeon)."]}